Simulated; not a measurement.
{"step": "SiH3Cl* → SiH2Cl* + H*", "covered_by": "Ni*, 9 in the cell, or 7.8 a nm²", "face": "NiSi(111)", "about": "Part of a network of reactions for the thermal atomic layer deposition of NiSi on itself. The slab was cut from the crystal at rev-vdW-DF2's lattice (a = 5.156, b = 3.364, c = 5.600 Å), and is 8.2 Å thick, with its lowest 57% of atoms held and Ni and Si outermost. In rev-vdW-DF2 it had the lowest surface energy, by only 1 to 3%, of 39 endings of 9 low-index faces that aren't polar, each in its smallest cell, at chemical potentials midway between those of the film's equilibria with its two neighbouring solids. In rev-vdW-DF2's tests of this slab with Cl, CO and an adatom, a finer k-mesh than the energies' moved an energy of adsorption by up to 0.01 eV (0.8%), a wider cell (where the site was the same) by 0.009 eV (0.7%), and more held layers by 0.03 eV (2.3%), where the percentages are of those energies' mean size.", "method": "Plane-wave PAW DFT in our DFT code. rev-vdW-DF2 made the structures and vibrations, from starts that learned potentials proposed, and r²SCAN+rVV10, optB88-vdW and RPBE are single points on those structures. optB88-vdW is close kin to rev-vdW-DF2, so their agreement shows little. RPBE has no dispersion, so it binds large fragments too weakly, to the slab and to each other. A star marks what is adsorbed. Energies are electronic, with no zero-point energy unless they say so. PET-MAD ran with D3 dispersion. The slab is Ni42Si48, with its lowest 51 atoms held, in a cell of 1.16 nm² by 25 Å, with a dipole correction. Its k-mesh is 2×2 shifted for structures and 3×3 shifted for energies, which are extrapolated from a Gaussian smearing of 0.2 eV. Each energy had a search for lower electronic states. rev-vdW-DF2's also tested for a magnet, and the other methods have spin only where it found one. But r²SCAN+rVV10, which favours magnets, was tried with spin on this layer in any case. In a bond or a structure the slab's atoms are marked (s) and the layer's (l), and z is from the slab's highest atom under the layer alone. Atoms count as bonded within 1.22 times the sum of their covalent radii plus 0.1 Å, and hollows of different stacking aren't told apart. Wavenumbers are with the slab held still, so by the reduced mass the stretch of a bond to one of its atoms is too low, by up to about half where that atom is much the lighter. The layer is held still too, so the stretch of a heavy atom's bond to one of its light atoms can be several times too low. The layer serves as the surface. Its atoms stay near their places in the lowest arrangement found in which all touch the slab, and none of the slab's moves by over about 1.8 Å. Each energy is taken against that layer alone. Whatever the equation names is added to the whole layer. Whether such a layer would form, or last at a process's temperature, isn't tested here. Each reactant and product is at its lowest found, in a cell of its own with the whole layer.", "the_layer_alone_in_rev-vdW-DF2": {"copies_by_their_bonds": {"Ni to 1 Ni and 3 Si": 6, "Ni to 2 Ni and 3 Si": 3}, "contacts_of_bonding_length_between_copies": {"Ni–Ni": 9}}, "search": "The learned potential PET-MAD began 18 scans and 40 guesses with the bonds half made, and refined the lowest. DFT tried 3 of its lowest paths, and a lower one may exist. Moves between sites are taken to be faster than the step.", "known_errors": ["Against 15 barriers of small molecules on Ru, Rh, Ir and NiAl, derived from measurements (three are those of functionals that match molecular beams, one of them RPBE), the mean absolute error was 0.41 eV (46% of the mean size) in rev-vdW-DF2, 0.50 (55%) in r²SCAN+rVV10, 0.35 (39%) in optB88-vdW and 0.16 (18%) in RPBE. On average rev-vdW-DF2 put the 7 from the gas 0.56 eV (77%) too low, the 5 splittings on the surface 0.29 eV (31%) too low and the 3 recombinations 0.28 eV (22%) too high. In rev-vdW-DF2, 29 differences between them of over 0.2 eV (0.87 on average) were 58% off, and 86% had the right sign. So rev-vdW-DF2 missed our pass mark (0.2 eV and 25%, with differences under 50% off and 85% right in sign). RPBE met it. Trends between faces are barely tested. No measured case had a halogen, a precursor or a large ligand, or was on Mo or a silicide.", "That check is of clean faces. Among spectators only two values were checked, water's binding among O on Ru and CO's barrier to burning among O on Rh (with 0.44 of a layer, against the measured 0.5), and the mean absolute error was 0.18 eV (20% of the mean size) in rev-vdW-DF2, 0.33 (37%) in r²SCAN+rVV10, 0.18 (21%) in optB88-vdW and 0.27 (30%) in RPBE. These are too few for a pass.", "A lower arrangement may exist. A fragment that is no step's reactant has seldom had such a start.", "Of 161 random states and tops on covered faces, a search twice as long from another seed found one lower by over 0.1 eV for 29 (18%), by 1.12 eV at most, and only a higher one for 25. It found one for 1 of the 2 that had none.", "In 14 random cases with no spin in the narrower cells, VASP's r²SCAN+rVV10 gave the saddles' heights over their two ends within 0.008 eV of this program's on average (1.0% of their mean size), and 0.04 eV at worst."], "outcome": "The top is a saddle that was converged on DFT's forces, with a negative curvature along its mode. DFT relaxations from its two sides gave the structures before and after it. Those could stop at 0.05 eV/Å, so either may be a shelf and no true minimum. The saddle's mode hardly changes the reacting Si–H distance, so it's mainly another motion, such as a turn, a slide or an approach to the slab.", "top_above_the_reactants_eV": {"covered": {"rev-vdW-DF2": 0.0, "r²SCAN+rVV10": 0.0, "optB88-vdW": 0.0, "RPBE": 0.0, "range": "0.00 eV, of values near zero (0.00 eV without RPBE)"}, "clean": {"rev-vdW-DF2": 0.17, "r²SCAN+rVV10": 0.14, "optB88-vdW": 0.22, "RPBE": 0.27}}, "top_above_the_free_molecule_eV": {"covered": {"rev-vdW-DF2": -1.5, "r²SCAN+rVV10": -1.91, "optB88-vdW": -1.33, "RPBE": -0.54, "range": "1.37 eV, 104% of their mean size (0.58 eV without RPBE)", "signs": "agree"}, "clean": {"rev-vdW-DF2": -0.18, "r²SCAN+rVV10": -0.23, "optB88-vdW": -0.19, "RPBE": 0.45}}, "top_above_the_products_eV": {"covered": {"rev-vdW-DF2": 0.98, "r²SCAN+rVV10": 1.05, "optB88-vdW": 0.97, "RPBE": 0.96, "range": "0.09 eV, 9% of their mean size (0.08 eV without RPBE)"}, "clean": {"rev-vdW-DF2": 1.43, "r²SCAN+rVV10": 1.61, "optB88-vdW": 1.47, "RPBE": 1.48}}, "reaction_energy_eV": {"covered": {"rev-vdW-DF2": -0.97, "r²SCAN+rVV10": -1.04, "optB88-vdW": -0.97, "RPBE": -0.96, "range": "0.08 eV, 8% of their mean size (0.07 eV without RPBE)", "signs": "agree"}, "clean": {"rev-vdW-DF2": -1.26, "r²SCAN+rVV10": -1.47, "optB88-vdW": -1.24, "RPBE": -1.21}}, "rise_of_the_top_from_the_clean_face_eV": {"rev-vdW-DF2": -1.32, "r²SCAN+rVV10": -1.68, "optB88-vdW": -1.14, "RPBE": -0.98, "range": "0.70 eV, 55% of their mean size (0.54 eV without RPBE)", "signs": "agree"}, "rates": {"about": "By transition-state theory, at kT/h over the highest in free energy of the top and the two sides, with no tunnelling, diffusion or count of equivalent paths. Where two fragments meet, a constant is per site, and is to be multiplied by both coverages. The adsorbate's atoms vibrate harmonically on a rigid slab, with imaginary modes and those under 50 cm⁻¹ raised to that, which understates the entropy of what is loosely bound. They leave out the layer's own vibrations and the entropy of its arrangements.", "°C": [200, 300, 400], "forward": {"rev-vdW-DF2_zero_point_change_to_the_top_eV": -0.03, "rev-vdW-DF2_prefactor_over_the_top_at_300_°C_per_s": "7.2e+12", "log10_rate_constant_per_s": {"rev-vdW-DF2": [13.0, 13.1, 13.1], "r²SCAN+rVV10": [13.0, 13.1, 13.1], "optB88-vdW": [13.0, 13.1, 13.1], "RPBE": [13.0, 13.1, 13.1], "range": [0.0, 0.0, 0.0], "range_without_RPBE": [0.0, 0.0, 0.0]}}, "backward": {"rev-vdW-DF2_zero_point_change_to_the_top_eV": -0.05, "rev-vdW-DF2_prefactor_over_the_top_at_300_°C_per_s": "5.9e+12", "log10_rate_constant_per_s": {"rev-vdW-DF2": [2.7, 4.6, 5.9], "r²SCAN+rVV10": [2.0, 4.0, 5.4], "optB88-vdW": [2.7, 4.6, 5.9], "RPBE": [2.9, 4.7, 6.0], "range": [0.9, 0.7, 0.6], "range_without_RPBE": [0.7, 0.6, 0.5]}}, "from_the_gas": {"about": "Of an ideal gas that is trapped at every collision, and then either leaves or takes this step, on 15 sites a nm².", "collisions_per_site_and_s_at_10_Pa": [9900.0, 9000.0, 8300.0], "log10_chance_per_collision": {"rev-vdW-DF2": [0.0, 0.0, 0.0], "r²SCAN+rVV10": [0.0, 0.0, 0.0], "optB88-vdW": [0.0, 0.0, 0.0], "RPBE": [0.0, 0.0, -0.1], "range": [0.0, 0.0, 0.1], "range_without_RPBE": [0.0, 0.0, 0.0]}}}, "in_rev-vdW-DF2": {"apart": {"SiH3Cl*": "Si to 2 Ni; H to 2 Ni; H to 1 Ni; Cl to 1 Ni", "H*": "H to 2 Ni", "SiH2Cl*": "Si to 3 Ni; H to 1 Ni; Cl to 1 Ni"}, "along_the_path": {"before": {"eV_against_the_top_on_the_structures_mesh": 0.0, "parting_Si1–H2_Å": 1.77, "bonded": "Si to 2 Ni; H to 2 Ni; H to 1 Ni; Cl to 1 Ni"}, "top": {"eV_against_the_top_on_the_structures_mesh": 0.0, "parting_Si1–H2_Å": 1.76, "bonded": "Si to 2 Ni; H to 1 Ni (×2); Cl to 1 Ni"}, "after": {"eV_against_the_top_on_the_structures_mesh": -0.95, "parting_Si1–H2_Å": 2.87, "bonded": "Si to 3 Ni; H to 2 Ni; H to 1 Ni; Cl to 1 Ni"}}, "at_the_top": {"bonds_to_the_slab_Å": {"Si1–Ni(l)": [2.19], "Si1–Ni(s)": [2.42], "H2–Ni(l)": [1.62], "H3–Ni(l)": [1.56], "Cl5–Ni(l)": [2.44]}, "own_bonds_Å": {"Si1–H2": 1.76, "Si1–H3": 1.82, "Si1–H4": 1.49, "Si1–Cl5": 2.19}, "bader_charge_e": -0.16, "bader_charges_e": {"Si1": 1.83, "H2": -0.35, "H3": -0.33, "H4": -0.61, "Cl5": -0.7}, "work_function_eV": {"the_layer_alone": 4.85, "with_it": 4.84}, "wavenumbers_cm-1": "205i 75 113 151 267 311 379 437 523 676 728 754 1357 1650 2142", "structure_Å": "Si1 0.00 0.00 2.11; H2 1.32 -0.81 1.27; H3 -1.64 0.69 2.50; H4 0.10 -0.91 3.28; Cl5 1.35 1.62 2.71; Ni(s) 0.15 -0.52 -0.26; Ni(l) -1.82 0.44 0.96; Ni(l) 2.64 -0.55 0.37; Ni(l) 2.86 2.06 0.84"}}, "notes": ["SiH3Cl* is bound differently on the clean face (no bond to the slab), so the two faces' values are of unlike states.", "On the clean face, the saddle's mode hardly changes the reacting Si–H distance, so it's mainly another motion, such as a turn, a slide or an approach to the slab.", "The two faces' tops are bound in unlike ways, so their difference includes a change of path."], "doubts": ["Some of these results are doubtful; see the notes after them."], "notes_on_the_results": {"doubts": ["In rev-vdW-DF2 1 of 3 starts of SiH3Cl* didn't stay as they were. The lowest of those became SiH2Cl* + H*, 0.63 eV below the given state, which may be short-lived.", "On PET-MAD 39 of 40 starts of SiH3Cl* broke up, so it may split as it lands. Its state is only the lowest that stayed whole.", "In rev-vdW-DF2 1 of 5 starts of SiH2Cl* didn't stay as they were. The lowest of those became SiHCl* + H*, 0.14 eV above the given state, which may be short-lived."]}, "run_times": ["a search for a fragment's layers with the learned potential PET-MAD (117 atoms): 2,787 s on 16 vCPUs (AMD EPYC).", "anneals by molecular dynamics, and relaxations with a learned potential, and not DFT (99 atoms): 106 s on one shared H100.", "relaxations with a learned potential, and not DFT (99 atoms): 1 s on one shared H100.", "rev-vdW-DF2 relaxation of a slab in our DFT code, 5 runs (99 atoms): 73 to 168 s each on 16 vCPUs (AMD EPYC).", "rev-vdW-DF2 single point on a slab in our DFT code, with a search for lower electronic states, 3 runs (99 to 104 atoms): 52 to 1,274 s each on 16 vCPUs (AMD EPYC, Intel Xeon).", "a search for a fragment's poses with the learned potential PET-MAD (104 atoms): 375 s on 16 vCPUs (AMD EPYC).", "a search for a step's saddles with the learned potential PET-MAD (104 atoms): 639 s on 16 vCPUs (AMD EPYC).", "rev-vdW-DF2 search for a saddle and its ends in our DFT code, with the learned potential PET-MAD choosing the steps (104 atoms): 1,468 s on 16 vCPUs (Intel Xeon).", "r²SCAN+rVV10 single point on a slab in our DFT code, with a search for lower electronic states, 3 runs (99 to 104 atoms): 136 to 349 s each on 16 vCPUs (AMD EPYC).", "optB88-vdW single point on a slab in our DFT code, with a search for lower electronic states, 2 runs (99 to 104 atoms): 61 to 62 s each on 16 vCPUs (AMD EPYC).", "RPBE single point on a slab in our DFT code, with a search for lower electronic states, 2 runs (99 to 104 atoms): 70 to 71 s each on 16 vCPUs (AMD EPYC).", "r²SCAN+rVV10 single point on a slab in our DFT code, with a search for lower electronic states (104 atoms): 484 s on 32 vCPUs (Intel Xeon).", "rev-vdW-DF2 force constants of an adsorbate by finite differences in our DFT code (104 atoms): 436 s on 16 vCPUs (AMD EPYC)."]}